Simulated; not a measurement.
{"formula": "BaSr2CaSe4", "space_group": "P2/m", "property": "relaxed structure and formation energy", "method": {"name": "r²SCAN+rVV10", "program": "dft", "known_error": "On compounds with a large volume per atom in our tests, it missed measured formation enthalpies by 0.06 eV per atom and volumes by 1.7% on average. Its competing phases and elements may have used any of our builds. Put on one zero, their energies agreed within 0.13 meV per atom in nine of ten, but about one magnetic run in fifty ended in another state."}, "notes": ["A learned potential took the relaxation's first steps, and DFT finished it. No distortion of lower symmetry was looked for, except any that an order of spins or orbitals brings, so the crystal may be unstable against one.", "The hull is built from a list of measured and predicted phases of these elements, in the same method. Most of those were relaxed by a learned potential and then loosely by DFT, which in a few left the potential's cell as it was.", "A label such as Sr1 counts that element's sites, in the structure's order.", "The formation energy is relative to bcc Ba, fcc Sr (ferromagnetic in r²SCAN+rVV10, unlike the real metal; the moments lower that metal by about 8 meV per Sr atom), fcc Ca and trigonal Se.", "Our list of phases has no other structure of this formula, so none was compared.", "The gap in r²SCAN+rVV10 is typically 20 to 30% too narrow, by our tests."], "values": {"formation_energy_eV_per_atom": -2.337, "energy_above_hull_meV_per_atom": 40, "cohesive_energy_eV_per_atom": 4.73, "band_gap_eV": 2.42, "gap_is_direct": true, "least_direct_gap_eV": 2.42, "density_g_per_cm3": 4.51, "volume_Å3_per_atom": 30.76, "magnetic_order": "none", "dimensions_of_bonding": 3, "is_polar": false, "nearest_neighbours_Å": {"Sr–Se": 3.07, "Ca–Se": 3.08, "Ba–Se": 3.19}, "neighbours": {"Ba": "6 Se (2 at 3.19 and 4 at 3.20 Å) [BaSe₆ octahedron]", "Sr1": "6 Se at 3.19 Å [SrSe₆ octahedron]", "Sr2": "6 Se (4 at 3.07 and 2 at 3.08 Å) [SrSe₆ octahedron]", "Ca": "6 Se at 3.08 Å [CaSe₆ octahedron]", "Se1": "3 Sr (1 at 3.08 and 2 at 3.19 Å), 2 Ca at 3.08 Å and 1 Ba at 3.19 Å", "Se2": "3 Sr (2 at 3.07 and 1 at 3.19 Å), 1 Ca at 3.08 Å and 2 Ba at 3.20 Å"}, "lowest_mixture_of_other_formulas": [{"formula": "SrSe", "space_group": "Fm-3m", "share_of_atoms": 0.5, "formation_energy_eV_per_atom": -2.388, "structure_is_from": "the Materials Project"}, {"formula": "BaSe", "space_group": "Fm-3m", "share_of_atoms": 0.25, "formation_energy_eV_per_atom": -2.395, "structure_is_from": "the Materials Project"}, {"formula": "CaSe", "space_group": "Fm-3m", "share_of_atoms": 0.25, "formation_energy_eV_per_atom": -2.337, "structure_is_from": "the Materials Project"}], "energy_above_that_mixture_meV_per_atom": 40}, "structure": {"cell": {"a": 7.671, "b": 4.43, "c": 7.68, "beta": 109.43}, "sites": [["Ba", "1a", 0, 0, 0], ["Sr", "1e", 0.5, 0.5, 0], ["Sr", "1g", 0.5, 0, 0.5], ["Ca", "1f", 0, 0.5, 0.5], ["Se", "2m", 0.2462, 0, 0.737], ["Se", "2n", 0.2553, 0.5, 0.2639]], "relaxed_in": "r²SCAN+rVV10", "before_relaxation": {"source": "a calculated one from the Alexandria database", "space_group": "P2/m", "cell": {"a": 7.752, "b": 4.476, "c": 7.758, "beta": 109.44}, "sites": [["Ba", "1a", 0, 0, 0], ["Sr", "1e", 0.5, 0.5, 0], ["Sr", "1g", 0.5, 0, 0.5], ["Ca", "1f", 0, 0.5, 0.5], ["Se", "2m", 0.2465, 0, 0.737], ["Se", "2n", 0.2556, 0.5, 0.2642]]}}, "notes_on_the_results": {"notes": ["Through its 6 Se, Ba shares edges with 2 Ba, 6 Sr and 4 Ca, and corners with 6 Sr. Through its 6 Se, Sr1 shares edges with 4 Ba, 6 Sr and 2 Ca, and corners with 6 Ca. Through its 6 Se, Sr2 shares edges with 2 Ba, 6 Sr and 4 Ca, and corners with 6 Ba. Through its 6 Se, Ca shares edges with 4 Ba, 6 Sr and 2 Ca, and corners with 6 Sr.", "No moments survive from a start with parallel spins.", "The band gap is direct, at Γ."]}, "run_times": {"relaxation_and_ground_state": ["The learned potential PET-MAD, first guess at the structure, which DFT may not use (8 atoms): 13 s on 4 vCPUs (AMD EPYC).", "r²SCAN+rVV10 single point, 2 runs (8 atoms): 13 s (36 k-points, spin-polarised) and 14 s (144 k-points) on 4 vCPUs (AMD EPYC).", "r²SCAN+rVV10 relaxation (8 atoms, 36 k-points, 4 steps): 13 s on 4 vCPUs (AMD EPYC).", "r²SCAN+rVV10 single point with band energies (8 atoms, 36 k-points, bands at 108 k-points): 10 s on 16 vCPUs (AMD EPYC).", "r²SCAN+rVV10 single point with band energies (8 atoms, 36 k-points, bands at 20 k-points): 14 s on 4 vCPUs (AMD EPYC).", "Together these used 7.1 vCPU-minutes."]}}